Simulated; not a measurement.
{"formula": "CuGa6Sb7Te8Cl24", "space_group": "P-1", "property": "surface energy and band edges", "of": {"face": "(0 1 0)", "terminations": ["Cu, with Cl at 0.34 Å beneath it as cut", "Cl, with Cl at 0.42 Å and Cl at 0.50 Å beneath it as cut"]}, "method": {"name": "r²SCAN+rVV10 on a slab", "program": "dft"}, "notes": ["The cut breaks 1.5 Sb–Cl (3.14 Å) and 0.7 Cu–Cl (2.16 Å) bonds per nm², besides 1.5 Sb–Cl (3.35 Å) and 0.7 Cu–Cl (2.97 Å) contacts, for the two new faces together.", "The slab's two sides differ, so its energy and stress are their means, and any pair of numbers is in the order of the terminations.", "The slab is bare and stoichiometric. A learned potential (PET-OMat) chose its cut.", "The values leave out spin–orbit coupling.", "The remaining notes are on the crystal's structure and ground state.", "r²SCAN+rVV10 puts Cu's and Ag's filled d levels too high, so such a compound's gap is typically 1 to 2 eV too narrow, and can close.", "With spin–orbit coupling a gap in r²SCAN+rVV10 is usually too narrow, so it needn't be nearer the real one than the gap without."], "caution": "Some of these results are doubtful; see the notes after them.", "structure": {"cell": {"a": 11.68, "b": 11.967, "c": 12.315, "alpha": 112.16, "beta": 111.46, "gamma": 100.39}, "sites": [["Cu", "1a", 0, 0, 0], ["Ga", "2i", 0.0235, 0.7119, 0.798], ["Ga", "2i", 0.0807, 0.7833, 0.3932], ["Ga", "2i", 0.3762, 0.1659, 0.2416], ["Sb", "1e", 0.5, 0.5, 0], ["Sb", "2i", 0.2914, 0.1942, 0.6329], ["Sb", "2i", 0.352, 0.7761, 0.0945], ["Sb", "2i", 0.3564, 0.5377, 0.2573], ["Te", "2i", 0.2387, 0.5013, 0.9903], ["Te", "2i", 0.3922, 0.209, 0.8902], ["Te", "2i", 0.3925, 0.4688, 0.7223], ["Te", "2i", 0.4639, 0.8162, 0.3667], ["Cl", "2i", 0.0224, 0.1058, 0.6825], ["Cl", "2i", 0.0301, 0.7047, 0.9746], ["Cl", "2i", 0.0402, 0.325, 0.5562], ["Cl", "2i", 0.0515, 0.9184, 0.8433], ["Cl", "2i", 0.1197, 0.6537, 0.2412], ["Cl", "2i", 0.1593, 0.4199, 0.3799], ["Cl", "2i", 0.2019, 0.6889, 0.7877], ["Cl", "2i", 0.2432, 0.2273, 0.1161], ["Cl", "2i", 0.2748, 0.9104, 0.5696], ["Cl", "2i", 0.2656, 0.0333, 0.2814], ["Cl", "2i", 0.4836, 0.6554, 0.5734], ["Cl", "2i", 0.4754, 0.0737, 0.1365]], "relaxed_in": "r²SCAN+rVV10", "starting_structure": "a calculated one from the Materials Project", "slab": {"atoms": 138, "thickness_A": 30.9, "surface_cell": {"a": 11.68, "b": 12.31, "gamma": 68.5}}}, "values": {"mean_surface_energy_J_per_m2": null, "ionisation_energy_eV": null, "electron_affinity_eV": null}, "ground_state": {"method": "r²SCAN+rVV10", "program": "dft", "energy_above_hull_meV_per_atom": 0, "magnetic_order": "none"}, "notes_on_the_results": {"notes": ["As cut, the slab seems to have an electric field inside, from a polar cut or from charge that passes between its sides, and it wasn't relaxed. Another termination of this face needn't have one. Such a field tilts a slab's levels, and makes its energy depend on its thickness. So its figures are unreliable, and none is given as a value.", "The remaining notes are on the crystal's structure and ground state.", "The ground state's band edges weren't searched for again with spin–orbit coupling, so its gap with that may be too wide."], "on_the_method": {"known_error": "None applies, since it gives no value."}}, "run_times": {"this_property": ["The learned potential PET-OMat, first guess at the structure, which DFT may not use (46 atoms): 14 s on 4 vCPUs (Intel Xeon).", "The learned potential PET-OMat, screening and relaxations of candidate slabs, 5 runs (at most 128 atoms): from 94 s (1 face) to 11 min (12 faces) on 16 vCPUs, summing to 20 min.", "r²SCAN+rVV10 relaxation in a fixed cell, 3 runs (cell with vacuum): from 90 s (92 atoms, 4 k-points, 7 steps) to 3.5 min (138 atoms, 4 k-points, 10 steps) on 16 vCPUs, summing to 8.0 min.", "r²SCAN+rVV10 single point, 22 runs: from 15 s (46 atoms, 12 k-points) to 12 min (138 atoms, 25 k-points, cell with vacuum) on 16 vCPUs, summing to 85 min.", "r²SCAN+rVV10 single point with band energies, 3 runs: from 12 s (46 atoms, 8 k-points, bands at 1 k-point) to 4.8 min (138 atoms, 9 k-points, bands at 14 k-points, cell with vacuum) on 16 vCPUs (AMD EPYC), summing to 5.3 min.", "HSE06 single point with band energies (46 atoms, 8 k-points, bands at 1 k-point): 45 s on 32 vCPUs (AMD EPYC).", "Together these used 32 vCPU-hours.", "These runs were for 7 cuts of its faces together."]}}